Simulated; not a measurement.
{"formula": "ZnTeO4", "space_group": "Pnc2", "property": "electronic permittivity and Born charges", "method": {"name": "HSE06 perturbation theory, with the ions held, on the structure from r²SCAN", "program": "dft", "known_error": "In our tests of HSE06 on 19 crystals without moments, the electronic permittivity was typically 2% from the measured one, and at worst 35% too low."}, "notes": ["The indices and the reflectance, at normal incidence, hold well below the gap and above the vibrations, and the polarisability is by Clausius and Mossotti's relation. A single permittivity is a mean over directions, and the single index and the reflectance follow from the mean electronic permittivity. The principal indices are listed lowest first, and the birefringence is their spread.", "Tensors have x along a and y in the plane of a and b, and a Born tensor is that of the atom at its site's listed position, with a row for each direction of the field. An element's sites are numbered in the structure's order.", "The structure's stability wasn't tested in HSE06.", "The values leave out spin–orbit coupling.", "The remaining notes are on the crystal's structure and ground state.", "The gap of an oxide of Zn, Cd, In or tetravalent Sn in r²SCAN is often half the real one."], "caution": "Some of these results are doubtful; see the notes after them.", "structure": {"cell": {"a": 5.148, "b": 4.609, "c": 5.583}, "sites": [["Zn", "2a", 0, 0, 0], ["Te", "2b", 0.5, 0, 0.324], ["O", "4c", 0.1933, 0.2094, 0.2903], ["O", "4c", 0.3411, 0.7439, 0.5619]], "relaxed_in": "r²SCAN", "starting_structure": "a calculated one from the Alexandria database"}, "values": {"electronic_permittivity": 4.13, "refractive_index": 2.03, "principal_refractive_indices": [2.0, 2.041, 2.053], "birefringence": 0.053, "reflectance_below_the_gap": 0.116, "electronic_polarisability_Å3_per_formula_unit": 8.07, "electronic_permittivity_tensor": [[4.0, 0, 0], [0, 4.17, 0], [0, 0, 4.21]], "born_charges_e": [{"site": "Zn", "mean": 2.59, "tensor": [[3.11, 0.43, 0], [0.17, 2.36, 0], [0, 0, 2.29]]}, {"site": "Te", "mean": 5.43, "tensor": [[4.14, -0.07, 0], [1.07, 5.69, 0], [0, 0, 6.47]]}, {"site": "O1", "mean": -1.82, "tensor": [[-1.94, 0.32, -0.12], [0.4, -1.76, -0.26], [0.04, -0.38, -1.76]]}, {"site": "O2", "mean": -2.19, "tensor": [[-1.69, -0.22, -0.06], [-0.24, -2.26, 1.08], [-0.02, 1.01, -2.62]]}]}, "ground_state": {"method": "r²SCAN", "program": "dft", "energy_above_hull_meV_per_atom": 23, "magnetic_order": "none"}, "notes_on_the_results": {"notes": ["Where the gap without exact exchange is narrow or closed, as it is here, HSE06's electronic permittivity can be far off.", "The remaining notes are on the crystal's structure and ground state.", "The crystal lies 23 meV per atom above another structure of this formula, one built by analogy with a form of CuTeO₄, in space group Pbcn."]}, "run_times": {"this_property": ["HSE06 single point (12 atoms, 72 k-points): 24 s on 16 vCPUs (Intel Xeon).", "HSE06 DFPT permittivity and Born charges with their ground state (12 atoms, 72 k-points, further k-points of its own for the field's response): 2.6 min on 16 vCPUs (Intel Xeon).", "Together these used 48 vCPU-minutes."]}}